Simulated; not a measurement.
{"formula": "Y2MgGa", "space_group": "P4/mmm", "property": "Bader charges", "method": {"name": "r²SCAN, with Bader's analysis of the density", "program": "our DFT code", "known_error": "In our tests on over 100 crystals, our DFT code's and VASP's mean charges of an element differed by 0.01 e in the median, and by about 0.3 e at most, in perchlorates, where our DFT code's match a calculation with all the electrons."}, "notes": ["A Bader charge is not an oxidation state: in a salt it's usually smaller, and in an alloy it also counts how the atoms share the space.", "Our own script averages the atoms' charges, and gives any maximum of the density on a bond between two like atoms of a non-metal or metalloid to those atoms.", "Electrons between the atoms, as in an electride, count as an atom's unless the density has a maximum there."], "values": {"mean_charges_e": {"Y": 1.27, "Mg": -0.61, "Ga": -1.93}, "mean_basin_volumes_Å3": {"Y": 19.9, "Mg": 26.7, "Ga": 33.2}}, "structure": {"cell": {"a": 3.672, "c": 7.395}, "sites": [["Y", "2g", 0, 0, 0.2679], ["Mg", "1c", 0.5, 0.5, 0], ["Ga", "1d", 0.5, 0.5, 0.5]], "relaxed_in": "r²SCAN", "starting_structure": "a calculated one from the Alexandria database"}, "ground_state": {"method": "r²SCAN", "program": "our DFT code", "energy_above_hull_meV_per_atom": 57, "magnetic_order": "none"}, "run_times": {"this_property": ["Our DFT code, r²SCAN single point with Bader charges (4 atoms, 2,028 k-points): 16 s on 4 vCPUs (AMD EPYC)."]}}